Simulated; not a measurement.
{"formula": "SrB4O7", "space_group": "Pmn2_1", "property": "relaxed structure and ground state", "method": {"name": "MS2", "program": "VASP 6.6.1", "in_general": "The crystal is relaxed with density functional theory in VASP, a plane-wave PAW code, using MS2, a meta-GGA functional, with spin. DFT starts from a learned potential's guess (PET-MAD or PET-OMat) where that lies near the starting structure, and from the starting structure too where the guess goes far. A few collinear magnetic orders are tried wherever a moment survives, and the relaxation keeps the starting symmetry unless such an order lowers it. All this is at 0 K, for perfectly ordered crystals, without zero-point energy, spin–orbit coupling, a Hubbard U or long-range dispersion forces. VASP gives the energies, forces and stresses, and our own optimiser moves the atoms and the cell, with the stress corrected for the finite cutoff. In our tests, runs on one structure settled in states up to 0.17 eV per atom apart, and volumes were up to 8% too small."}, "values": {"volume_Å3_per_atom": 8.34, "density_g_per_cm3": 4.03, "formation_energy_eV_per_atom": -2.68, "band_gap_eV": 7.82, "least_direct_gap_eV": 8.17, "magnetic_order": "none"}, "structure": {"cell": {"a": 10.708, "b": 4.419, "c": 4.229}, "sites": [["Sr", "2a", 0, 0.2117, 0], ["B", "4b", 0.1218, 0.6741, 0.4673], ["B", "4b", 0.2492, 0.8219, 0.9918], ["O", "2a", 0, 0.7736, 0.5733], ["O", "4b", 0.1353, 0.7266, 0.1301], ["O", "4b", 0.1408, 0.3562, 0.5393], ["O", "4b", 0.2225, 0.8675, 0.6341]], "relaxed_in": "MS2", "starting_structure": "a measured one from the Crystallography Open Database", "before_relaxation": {"space_group": "Pmn2_1", "cell": {"a": 10.724, "b": 4.447, "c": 4.239}, "sites": [["Sr", "2a", 0, 0.212, 0], ["B", "4b", 0.122, 0.674, 0.469], ["B", "4b", 0.249, 0.821, 0.995], ["O", "2a", 0, 0.774, 0.576], ["O", "4b", 0.135, 0.726, 0.132], ["O", "4b", 0.141, 0.357, 0.541], ["O", "4b", 0.223, 0.868, 0.636]]}}, "measured": ["Measured at an unlisted temperature: a = 10.724 Å, b = 4.447 Å and c = 4.239 Å (Gaodeng Xuexiao Huaxue Xuebao 22, 154, 2001; COD 1532016). The relaxed volume is 1.0% smaller. In the measured cell, the relaxed fractional coordinates put every atom within 0.01 Å of its measured place."], "notes_on_the_results": {"notes": ["Relaxed SrB₄O₇: space group Pmn2_1, 24 atoms in the primitive cell, 8.34 Å³ per atom, 4.03 g/cm³", "Neighbours: Sr has 13 O at 2.54 to 3.10 Å [2 more O at 3.22 Å]. B1 and B2 have 4 O at 1.42 to 1.55 Å. O1 has 2 B at 1.45 Å (129° apart) and 3 Sr (1 at 2.65, 1 at 3.07 and 1 at 3.10 Å). O2 and O3 have 2 B at 1.42 to 1.45 Å (123 to 128° apart) and 2 Sr at 2.54 to 2.81 Å. O4 has 3 B (1 at 1.53 and 2 at 1.55 Å) and 1 Sr at 3.05 Å. The shortest Sr–B distance is 3.13 Å.", "Formation energy: −2.680 eV per atom, from fcc Sr (space group Fm-3m), α-rhombohedral B (space group R-3m) and O₂ molecules.", "Magnetism: no moments survive from a start with parallel spins.", "Band gap (MS2): 7.82 eV, indirect, from a point near k = (0.06, 0.5, 0.42) to Γ. The least direct gap is 8.17 eV, at Γ. Here k is in the reciprocal axes of the conventional cell."]}, "run_times": {"this_calculation": ["VASP, MS2 single point, 2 runs (24 atoms): 4.7 min (24 k-points, spin-polarised, light settings) and 4.9 min (100 k-points) on 4 vCPUs (AMD EPYC).", "The learned potential PET-OMat, finite-difference Hessian to precondition DFT's relaxation (24 atoms): 12 s on 4 vCPUs (AMD EPYC).", "VASP, MS2 relaxation (24 atoms, 24 k-points, 4 steps): 9.0 min on 4 vCPUs (AMD EPYC).", "VASP, MS2 single point with band energies (24 atoms, 60 k-points, bands at 105 k-points): 5.3 min on 16 vCPUs (AMD EPYC).", "Together these used 2.7 vCPU-hours."]}}